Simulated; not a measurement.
{"material": "Im-3m Ta(110) on P6₃/mmc Cr₂AlC(10-10)", "family": "joints between two conductors", "design": {"substrate": "Cr2AlC", "film": "Ta", "fit": 1}, "method": "One abrupt interface between two stoichiometric slabs in vacuum, at 0 K, with the film strained to the substrate. Indices are on the axes of each space group's standard setting. Each crystal was relaxed beforehand in r²SCAN+rVV10 in VASP. The learned potential PET-MAD ranked its faces and endings, and with D3 chose the arrangement, and but for magnetic metals and some other magnets set the film's thinning and inner displacements and each slab's far face, which DFT holds as they are. r²SCAN+rVV10 in our DFT code (PAW, 480 eV, dipole correction) relaxed up to 6 Å on each side of the interface, and the same atoms of each slab alone, for up to three pairs of endings. The values are those of the pair with the highest work of separation less the cost of its two cuts, which is the potential's less what the bare slabs gain in DFT.", "check_against_measurements": {"summary": "The works were compared with published values for 30 pairs. The 6 pairs of solid elements, whose values rest on estimated surface energies, were 0.27 J/m² off (root mean square), but the 24 of a metal on a carbide, nitride or boride, mostly measured as liquid drops and then raised by 28% (the median by which the solid metals' calculated surface energies exceed their liquids' measured surface tensions), were 1.3 J/m² too high on average, and their differences hardly beat predicting none (1.15 against 1.26 J/m²). The work functions of 41 faces, nearly all of elements, were 0.31 eV off, and 0.11 eV too low on average. Works between other compounds, and the distance, are unchecked. About a fifth of the library was added after this comparison: most of its magnets, ordered alloys and semimetals, every crystal of over 24 atoms, and those with Pr, Nd or a noble gas.", "properties": {"work of separation": {"bar": "missed, with an error in a change of 1.18 J/m², against a bar of 0.45 and 1.44 for predicting no change", "least_change_taken_as_resolved": "1.45 J/m²"}, "contact potential": {"bar": "missed, with an error in a change of 0.41 eV, against a bar of 0.30 and 0.82 for predicting no change", "least_change_taken_as_resolved": "0.45 eV"}}}, "warnings": ["Cr₂AlC is taken to have no magnetic order, and so has no spin here, whether or not r²SCAN would give it a moment.", "Nothing tests how far the two crystals would react in time, or whether this interface could be grown. Other faces, endings or oxygen contents can give very different values."], "caution": "Some of these results are doubtful; see the notes after them.", "substrate": {"formula": "Cr2AlC", "space_group": "P6_3/mmc", "lattice_lengths_A": [2.824, 2.824, 12.603], "face": "(10-10)", "cells_in_the_ending": 1, "outer_planes_before_relaxing": "Al, Cr₂ at 0.8 Å, C₂ at 1.6 Å, Cr₂Al at 2.4 Å", "on_the_relaxed_bare_face": "each element's outermost atom lies at a depth of 0.0 Å for Al, 1.0 Å for Cr and 1.4 Å for C", "bare_work_function_eV": 4.44}, "film": {"formula": "Ta", "space_group": "Im-3m", "lattice_lengths_A": [3.294, 3.294, 3.294], "face": "(110)", "cells_in_the_ending": 1, "outer_planes_before_relaxing": "Ta, Ta at 2.3 Å", "note": "The lattice lengths are the unstrained crystal's, and the bare levels the strained film's.", "bare_work_function_eV": 4.91}, "fit": "9 cells of Ta(110) on 2 of Cr₂AlC(10-10), with [1-13] along [1-210], in 71.2 Å² and 125 atoms; the film is strained by +4.3% and −1.2% in the plane and −1.9% along its normal", "values": {"work_of_separation_J_per_m2": 3.51, "shortest_distance_across_A": 2.13, "contact_potential_eV": 0.47}, "standard_errors": {}, "definitions": {"work_of_separation_J_per_m2": "The energy to part the interface into two relaxed slabs, with the film still strained.", "shortest_distance_across_A": "The shortest distance between an atom of the substrate and one of the film.", "contact_potential_eV": "The film's work function less the substrate's, on the bare faces that join."}, "search": ["the learned potential PET-MAD, with D3's dispersion, relaxed 32 placings, and has a work of separation of 3.73 J/m² for this one", "Cr₂AlC ends, before relaxing and in one cell of its face, in Al, Cr₂ at 0.8 Å, C₂ at 1.6 Å, Cr₂Al at 2.4 Å"], "other_endings": [], "bonding": "shortest distance across 2.13 Å (Ta–C, the film's atom first); contacts within 1.17 times their covalent radii and 0.7 Å of both atoms' shortest: Ta–C 9.8 per nm² at 2.13–2.51 Å, Ta–Cr 18.3 per nm² at 2.41–3.14 Å, Ta–Al 9.8 per nm² at 2.54–3.04 Å", "structure": {"cell_A": [[5.648, 0.0, 0.0], [0.0, 12.603, 0.0], [0.0, 0.0, 35.84]], "symbols": "Al Cr Cr C C Cr Cr Al Cr Cr Al C C Cr Cr Al Cr Cr Al C C Cr Cr Al Cr Cr Al C C Cr Cr Al Cr Cr Al C C Cr Cr Al Al Cr Cr C C Cr Cr Al Cr Cr Al C C Cr Cr Al Cr Cr Al C C Cr Cr Al Cr Cr Al C C Cr Cr Al Cr Cr Al C C Cr Cr Al Ta Ta Ta Ta Ta Ta Ta Ta Ta Ta Ta Ta Ta Ta Ta Ta Ta Ta Ta Ta Ta Ta Ta Ta Ta Ta Ta Ta Ta Ta Ta Ta Ta Ta Ta Ta Ta Ta Ta Ta Ta Ta Ta Ta Ta", "substrate_atoms": 80, "positions_from_the_learned_potential_A": [[0.0, 9.45, 6.59], [1.41, 7.42, 7.48], [1.41, 11.49, 7.49], [5.65, 0.09, 7.93], [0.0, 6.22, 7.93], [1.41, 5.28, 8.88], [1.41, 1.02, 8.88], [1.41, 9.45, 8.95], [0.0, 7.34, 9.67], [0.0, 11.56, 9.67], [5.65, 3.15, 9.55], [1.41, 0.04, 10.49], [1.41, 6.26, 10.49], [2.83, 5.21, 11.31], [2.83, 1.1, 11.31], [2.82, 9.45, 11.32], [1.41, 7.36, 12.11], [1.41, 11.54, 12.1], [1.41, 3.15, 12.08], [0.0, 0.0, 12.91], [0.0, 6.3, 12.91], [1.41, 5.25, 13.72], [1.42, 1.05, 13.74], [1.42, 9.45, 13.76], [5.63, 7.42, 14.54], [0.01, 11.49, 14.51], [5.63, 3.14, 14.38], [1.44, 12.49, 15.35], [1.38, 6.38, 15.31], [2.79, 5.33, 16.11], [2.86, 0.96, 16.17], [2.9, 9.45, 16.34], [1.42, 7.55, 16.87], [1.47, 11.46, 17.01], [1.39, 3.16, 16.54], [0.05, 12.53, 17.81], [0.29, 7.4, 18.56], [0.98, 5.61, 18.1], [1.47, 1.11, 18.2], [0.01, 3.46, 18.65], [2.83, 9.45, 6.59], [4.24, 7.42, 7.48], [4.24, 11.49, 7.49], [2.82, 0.09, 7.93], [2.83, 6.22, 7.93], [4.24, 5.28, 8.88], [4.24, 1.02, 8.88], [4.24, 9.45, 8.95], [2.82, 7.34, 9.67], [2.83, 11.56, 9.67], [2.82, 3.15, 9.55], [4.24, 0.04, 10.49], [4.24, 6.26, 10.49], [0.0, 5.21, 11.31], [0.0, 1.1, 11.31], [5.65, 9.45, 11.32], [4.24, 7.36, 12.11], [4.24, 11.54, 12.1], [4.24, 3.15, 12.08], [2.82, 0.0, 12.91], [2.82, 6.3, 12.91], [4.23, 5.26, 13.74], [4.24, 1.05, 13.74], [4.24, 9.45, 13.73], [2.84, 7.43, 14.51], [2.85, 11.48, 14.53], [2.82, 3.14, 14.38], [4.26, 12.5, 15.37], [4.22, 6.41, 15.39], [5.6, 5.22, 16.08], [0.02, 1.01, 16.08], [5.63, 9.5, 16.24], [4.39, 7.34, 17.18], [4.26, 11.49, 17.08], [4.16, 3.17, 16.59], [2.91, 12.44, 18.1], [2.74, 6.52, 17.78], [3.81, 5.12, 18.36], [4.38, 1.25, 18.27], [2.61, 3.07, 18.74], [4.07, 3.41, 29.25], [5.65, 4.11, 27.1], [4.08, 3.41, 24.77], [0.05, 4.2, 22.67], [4.12, 3.41, 20.74], [4.7, 6.21, 29.25], [0.62, 6.91, 27.1], [4.7, 6.21, 24.77], [0.68, 7.04, 22.4], [4.9, 6.27, 20.18], [1.56, 4.81, 29.25], [3.14, 5.51, 27.1], [1.57, 4.81, 24.77], [3.19, 5.65, 22.57], [1.69, 4.82, 20.5], [5.33, 9.01, 29.25], [1.25, 9.71, 27.1], [5.33, 9.01, 24.77], [1.25, 9.71, 22.18], [5.3, 9.13, 19.65], [2.19, 7.61, 29.25], [3.76, 8.31, 27.1], [2.19, 7.61, 24.77], [3.79, 8.38, 22.23], [2.24, 7.6, 19.71], [0.31, 11.81, 29.25], [1.88, 12.52, 27.1], [0.31, 11.81, 24.77], [1.83, 12.38, 22.46], [0.21, 11.86, 19.91], [2.82, 10.41, 29.25], [4.39, 11.12, 27.1], [2.82, 10.41, 24.77], [4.35, 11.02, 22.28], [2.75, 10.49, 19.62], [0.94, 2.01, 29.25], [2.51, 2.71, 27.1], [0.94, 2.01, 24.77], [2.48, 2.68, 22.7], [0.85, 1.94, 20.57], [3.45, 0.61, 29.25], [5.02, 1.31, 27.1], [3.45, 0.61, 24.77], [4.96, 1.19, 22.63], [3.28, 0.61, 20.32]], "relaxed_positions_A": [[0.0, 9.45, 6.59], [1.41, 7.42, 7.48], [1.41, 11.49, 7.49], [5.65, 0.09, 7.93], [0.0, 6.22, 7.93], [1.41, 5.28, 8.88], [1.41, 1.02, 8.88], [1.41, 9.45, 8.95], [0.0, 7.34, 9.67], [0.0, 11.56, 9.67], [5.65, 3.15, 9.55], [1.41, 0.04, 10.49], [1.41, 6.26, 10.49], [2.83, 5.21, 11.31], [2.83, 1.1, 11.31], [2.82, 9.45, 11.32], [1.41, 7.36, 12.11], [1.41, 11.54, 12.1], [1.41, 3.15, 12.08], [0.0, 0.0, 12.91], [0.0, 6.3, 12.91], [1.41, 5.26, 13.74], [1.42, 1.03, 13.77], [1.42, 9.45, 13.78], [5.63, 7.4, 14.56], [0.01, 11.5, 14.53], [5.63, 3.14, 14.39], [1.43, 12.48, 15.39], [1.39, 6.38, 15.34], [2.8, 5.35, 16.16], [2.85, 0.92, 16.2], [2.93, 9.45, 16.43], [1.42, 7.56, 16.92], [1.46, 11.45, 17.09], [1.42, 3.13, 16.56], [0.05, 12.54, 17.86], [0.26, 7.42, 18.61], [0.97, 5.66, 18.17], [1.47, 1.14, 18.24], [0.03, 3.46, 18.69], [2.83, 9.45, 6.59], [4.24, 7.42, 7.48], [4.24, 11.49, 7.49], [2.82, 0.09, 7.93], [2.83, 6.22, 7.93], [4.24, 5.28, 8.88], [4.24, 1.02, 8.88], [4.24, 9.45, 8.95], [2.82, 7.34, 9.67], [2.83, 11.56, 9.67], [2.82, 3.15, 9.55], [4.24, 0.04, 10.49], [4.24, 6.26, 10.49], [0.0, 5.21, 11.31], [0.0, 1.1, 11.31], [5.65, 9.45, 11.32], [4.24, 7.36, 12.11], [4.24, 11.54, 12.1], [4.24, 3.15, 12.08], [2.82, 0.0, 12.91], [2.82, 6.3, 12.91], [4.23, 5.27, 13.75], [4.24, 1.02, 13.76], [4.24, 9.45, 13.73], [2.84, 7.42, 14.52], [2.83, 11.48, 14.54], [2.83, 3.14, 14.38], [4.24, 12.49, 15.39], [4.24, 6.39, 15.41], [5.64, 5.23, 16.11], [0.01, 0.98, 16.12], [5.62, 9.51, 16.24], [4.37, 7.33, 17.22], [4.26, 11.51, 17.12], [4.16, 3.14, 16.61], [2.9, 12.46, 18.11], [2.72, 6.52, 17.83], [3.82, 5.14, 18.41], [4.36, 1.26, 18.34], [2.59, 3.09, 18.8], [4.06, 3.42, 29.3], [5.63, 4.13, 27.15], [4.06, 3.43, 24.83], [0.05, 4.22, 22.74], [4.13, 3.41, 20.8], [4.69, 6.22, 29.3], [0.61, 6.93, 27.15], [4.69, 6.23, 24.83], [0.64, 7.07, 22.47], [4.9, 6.28, 20.25], [1.55, 4.82, 29.3], [3.12, 5.53, 27.15], [1.55, 4.83, 24.83], [3.18, 5.68, 22.64], [1.7, 4.87, 20.55], [5.31, 9.03, 29.3], [1.24, 9.73, 27.15], [5.32, 9.03, 24.83], [1.22, 9.71, 22.25], [5.28, 9.13, 19.72], [2.18, 7.62, 29.3], [3.75, 8.33, 27.15], [2.18, 7.63, 24.83], [3.74, 8.4, 22.33], [2.25, 7.63, 19.8], [0.29, 11.83, 29.3], [1.86, 12.53, 27.15], [0.3, 11.83, 24.83], [1.83, 12.36, 22.53], [0.17, 11.84, 19.95], [2.8, 10.43, 29.3], [4.37, 11.13, 27.15], [2.81, 10.43, 24.83], [4.36, 11.02, 22.35], [2.72, 10.49, 19.66], [0.92, 2.02, 29.3], [2.49, 2.73, 27.15], [0.92, 2.03, 24.83], [2.46, 2.66, 22.75], [0.81, 1.9, 20.61], [3.43, 0.62, 29.3], [5.0, 1.33, 27.15], [3.43, 0.63, 24.83], [4.95, 1.17, 22.7], [3.27, 0.57, 20.37]], "largest_force_eV_per_A": 0.041}, "notes_on_the_results": {"warnings": ["The joined cell has rearranged, moving an atom of C in Cr₂AlC by 1.4 Å, and another search could end elsewhere.", "The crystals have begun to react or mix, and the values include that. These atoms have lost at least half of their shortest bonds to their own crystal, and are bonded to the other: 1 Cr of Cr₂AlC (from C to Ta)."]}, "run_times": ["structure search with the learned potential PET-MAD and D3 (125 atoms): 146 s on 16 vCPUs (Intel Xeon).", "r²SCAN+rVV10 relaxation of a slab in our DFT code, 3 runs (45 to 125 atoms): 110 to 341 s each on 16 vCPUs (AMD EPYC, Intel Xeon).", "r²SCAN+rVV10 single point of a slab in our DFT code, 3 runs (45 to 125 atoms): 61 to 351 s each on 16 vCPUs (AMD EPYC)."]}